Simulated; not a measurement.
{"formula": "HfNi5Pt6", "space_group": "Cmmm", "property": "orbital make-up of the electronic states", "method": {"name": "r²SCAN, with Löwdin's projections of the states", "program": "our DFT code", "known_error": "In our tests on 61 crystals, our DFT code and VASP agreed within 0.05 eV on a centre and 1 point on a share nine times in ten, but another choice of orbitals often changes a share by 10 to 60% of itself, and typically moves a centre by 0.1 eV, or by 0.3 for an early metal's d and 0.7 for a metal's p."}, "notes": ["Our DFT code projects the states on free atoms' orbitals, made orthogonal by Löwdin's method, and our own script averages over energy, so counts and shares are approximate.", "A shell's centre is the mean energy of the middle 80% of its filled states, over all its element's atoms, and its marks are the means around their 10% and 90% points. Its count includes its share of the bonds, so a formally empty shell has one too.", "Energies are from the Fermi level, and states are counted down to −12 eV, or −17 for Hf 5d. A shell may have gaps between its marks, so its centre is a mean and needn't be a level. Weight in a distant band can pull a mark far out, and the centre too.", "Densities of states are of both spins, and are converged to about 5%, except beside narrow peaks and in dips. Those at the Fermi level are averaged over about 0.1 eV, so beside a steep edge they take in its tail.", "The rest of the states lies in shells that aren't named, such as most elements' outer s, or in no orbital, as between the atoms. Most metals' empty p shells aren't projected on, so their neighbours' counts and shares take in part of that weight.", "These states are calculated without spin–orbit coupling, which would split Hf 5d and Pt 5d.", "The remaining notes are on the crystal's structure and ground state.", "r²SCAN can give a metal moments that are too large, or that the real one lacks, and can choose the wrong order."], "values": {"filled_shells": {"Hf 5d": {"electrons_per_atom": 3.0, "centre_eV": -3.76, "lower_mark_eV": -6.3, "upper_mark_eV": -1.0}, "Ni 3d": {"electrons_per_atom": 8.7, "centre_eV": -1.96, "lower_mark_eV": -4.2, "upper_mark_eV": -0.6}, "Pt 5d": {"electrons_per_atom": 9.0, "centre_eV": -3.77, "lower_mark_eV": -5.9, "upper_mark_eV": -1.2}}, "states_at_the_fermi_level_per_eV_per_atom": 0.86, "mean_states_per_eV_per_atom_in_ranges_from_the_fermi_level": {"−1.5 to 0 eV": 1.48, "−0.3 to 0 eV": 0.88, "0 to 0.3 eV": 0.87, "0 to 1.5 eV": 0.53}, "shares_at_the_fermi_level_percent": {"Ni 3d": 60, "Pt 5d": 28, "Hf 5d": 2, "the rest": 10}, "states_at_the_fermi_level_per_eV_per_atom_of_its_element": {"Hf 5d": 0.22, "Ni 3d": 1.24, "Pt 5d": 0.48}}, "structure": {"cell": {"a": 3.876, "b": 11.583, "c": 7.388}, "sites": [["Hf", "2a", 0, 0, 0], ["Ni", "2d", 0, 0, 0.5], ["Ni", "4i", 0, 0.3282, 0], ["Ni", "4j", 0, 0.3403, 0.5], ["Pt", "4l", 0, 0.5, 0.256], ["Pt", "8n", 0, 0.1696, 0.2576]], "relaxed_in": "r²SCAN", "starting_structure": "a calculated one from the Alexandria database"}, "ground_state": {"method": "r²SCAN", "program": "our DFT code", "energy_above_hull_meV_per_atom": 64, "magnetic_order": "ferromagnetic"}, "notes_on_the_results": {"notes": ["Within 1.5 eV of the Fermi level the density of states, per eV and atom and averaged over about 0.1 eV, is highest (2.06) at −1.40 eV. Within 1.5 eV of the Fermi level it is lowest (0.30) at +1.35 eV."]}, "run_times": {"this_property": ["Our DFT code, r²SCAN single point with density of states (12 atoms, 500 k-points, 2,916-point k-mesh for the density of states, spin-polarised): 3.3 min on 16 vCPUs (Intel Xeon)."]}}